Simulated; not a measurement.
{"formula": "NbSe2", "space_group": "P6_3/mmc", "property": "phonon spectrum", "method": {"name": "harmonic phonons by finite displacements in r²SCAN+rVV10", "program": "The DFT code for the forces and phonopy 4.13 for the interpolation, with our own scripts for the force constants and sums", "known_error": "In our tests on crystals that r²SCAN makes magnetic metals, the highest optical frequency at Γ, without any longitudinal shift, was typically 4% from the measured one and at worst 19% (12 crystals), but it gave a stable ferromagnet (hcp Co) a large imaginary mode in two programs."}, "notes": ["The force constants are from frozen waves at 8 distinct wavevectors, on a superlattice that is at least 13 Å across. The softest waves were calculated again with more k-points.", "The electrons are smeared by 0.15 eV, which weakens any anomaly that comes from the Fermi surface.", "The sums over the modes are given whether or not the crystal survives to each temperature, and leave out anharmonicity, thermal expansion, the electrons' part and the spins' part.", "The k-points can move a metal's low modes far: in our tests a denser mesh raised one by half in one metal, and made a large imaginary one real in another.", "The spectrum is that of this magnetic state, and weak moments that the real metal lacks could hide an instability.", "An instability that the Fermi surface causes between the calculated wavevectors could be missed, as could a weak one to a uniform strain.", "The Debye temperature is that of a Debye spectrum with the same mean frequency, and can lie far from the usual one, which rests on the sound waves.", "The dispersion's lines are in the reciprocal axes of the conventional cell, and run from Γ up to the wave that doubles the primitive cell. A point with * is interpolated, which is least sure for the lowest branches, and can make a real mode imaginary.", "The remaining notes are on the crystal's structure and ground state.", "r²SCAN+rVV10 can give a metal moments that are too large, or that the real one lacks, and can choose the wrong order."], "caution": "The crystal's structure or ground state is in some doubt; see the notes after the results.", "structure": {"cell": {"a": 3.472, "c": 12.994}, "sites": [["Nb", "2c", "1/3", "2/3", 0.25], ["Se", "4f", "1/3", "2/3", 0.6216]], "relaxed_in": "r²SCAN+rVV10", "starting_structure": "a calculated one from the Materials Project"}, "values": {"has_imaginary_modes": false, "highest_frequency_cm-1": 300, "optical_frequencies_at_gamma_cm-1": [21, 21, 47, 130, 130, 133, 133, 224, 231, 237, 237, 238, 238, 296, 300], "frequencies_at_zone_boundary_cm-1": {"A": [15, 15, 15, 15, 32, 32, 132, 132, 132, 132, 228, 228, 237, 237, 237, 237, 297, 297], "M": [101, 104, 105, 109, 156, 157, 158, 161, 180, 185, 195, 197, 232, 232, 237, 237, 277, 280], "L": [103, 103, 108, 108, 158, 158, 159, 159, 182, 182, 196, 196, 232, 232, 236, 236, 278, 278]}, "dispersion_cm-1": {"(ζ, 0, 0)": {"ζ = 0": [0, 0, 0, 21, 21, 47, 130, 130, 133, 133, 224, 231, 237, 237, 238, 238, 296, 300], "ζ = 1/8*": [22, 38, 44, 45, 64, 66, 135, 138, 144, 144, 213, 216, 238, 239, 249, 251, 288, 292], "ζ = 1/4": [57, 62, 73, 77, 118, 120, 145, 148, 165, 168, 200, 201, 237, 238, 263, 265, 267, 271], "ζ = 3/8*": [90, 92, 95, 98, 150, 153, 154, 156, 179, 184, 193, 195, 234, 234, 245, 246, 273, 275], "ζ = 1/2": [101, 104, 105, 109, 156, 157, 158, 161, 180, 185, 195, 197, 232, 232, 237, 237, 277, 280]}, "(ζ, ζ, 0)": {"ζ = 0": [0, 0, 0, 21, 21, 47, 130, 130, 133, 133, 224, 231, 237, 237, 238, 238, 296, 300], "ζ = 1/6*": [67, 68, 90, 94, 124, 128, 153, 155, 169, 173, 196, 196, 237, 237, 259, 262, 265, 267], "ζ = 1/4": [98, 101, 123, 126, 139, 143, 170, 173, 179, 184, 186, 188, 230, 231, 231, 231, 269, 271], "ζ = 1/3*": [112, 112, 136, 136, 139, 141, 178, 178, 180, 180, 182, 185, 219, 219, 226, 228, 269, 269], "ζ = 1/2": [101, 104, 105, 109, 156, 157, 158, 161, 180, 185, 195, 197, 232, 232, 237, 237, 277, 280]}, "(0, 0, ζ)": {"ζ = 0": [0, 0, 0, 21, 21, 47, 130, 130, 133, 133, 224, 231, 237, 237, 238, 238, 296, 300], "ζ = 1/8*": [4, 4, 9, 21, 21, 46, 130, 130, 133, 133, 224, 231, 237, 237, 238, 238, 296, 300], "ζ = 1/4*": [8, 8, 17, 20, 20, 43, 131, 131, 133, 133, 225, 230, 237, 237, 238, 238, 296, 299], "ζ = 3/8*": [12, 12, 18, 18, 25, 38, 131, 131, 132, 132, 226, 229, 237, 237, 238, 238, 297, 298], "ζ = 1/2": [15, 15, 15, 15, 32, 32, 132, 132, 132, 132, 228, 228, 237, 237, 237, 237, 297, 297]}}, "density_of_states": {"bin_width_cm-1": 20, "percent_of_modes": [0, 1, 3, 4, 6, 9, 6, 13, 9, 14, 2, 16, 5, 11, 1]}, "mean_frequency_cm-1": 176, "mean_frequency_by_element_cm-1": {"Nb": 195, "Se": 167}, "debye_temperature_of_the_mean_frequency_K": 338, "widest_gap_cm-1": 0, "zero_point_energy_meV_per_atom": 32.7, "vibrational_free_energy_meV_per_atom": {"50 K": 32, "100 K": 29, "200 K": 11, "298 K": -17, "600 K": -147, "1000 K": -378}, "vibrational_entropy_J_per_K_mol_atoms": {"50 K": 3.0, "100 K": 10.2, "200 K": 23.2, "298 K": 32.2, "600 K": 49.0, "1000 K": 61.6}, "isochoric_heat_capacity_J_per_K_mol_atoms": {"50 K": 6.1, "100 K": 15.0, "200 K": 21.6, "298 K": 23.3, "600 K": 24.5, "1000 K": 24.8}, "isochoric_specific_heat_at_298_K_J_per_g_K": 0.279, "mean_on_site_force_constant_N_per_m": {"Nb": 239, "Se": 145}, "rms_displacement_along_one_axis_at_298_K_Å": {"Nb": 0.082, "Se": 0.089}, "rms_displacement_along_one_axis_at_0_K_Å": {"Nb": 0.035, "Se": 0.04}, "rms_displacement_by_axis_at_298_K_Å": {"Nb": {"c": 0.098, "perpendicular to c": 0.073}, "Se": {"c": 0.093, "perpendicular to c": 0.086}}}, "measured": ["Measured: Debye temperature 224 K (layered hexagonal, single crystal, calorimetric, specific heat).", "Measured: Debye temperature 210 K.", "Measured: heat capacity 73.52 J/(mol K) (298.15 K).", "Measured: standard entropy 103.5 J/(mol K), or 34.5 J/(K·mol of atoms) (298.15 K).", "Measured: standard entropy 103.5 J/(mol K) (298.15 K)."], "ground_state": {"method": "r²SCAN+rVV10", "program": "dft", "energy_above_hull_meV_per_atom": 0, "magnetic_order": "ferromagnetic", "kind_of_order_is_decided_in_this_method": false}, "notes_on_the_results": {"notes": ["The zone's boundary is listed only where a wave doubles the cell. The softest mode there has 63% of its kinetic energy on Se and 37% on Nb, and moves the atoms mostly perpendicular to c.", "The spectrum has no gap wider than 6 cm⁻¹.", "The forces are those of its calculated ferromagnetic order at 0 K.", "The remaining notes are on the crystal's structure and ground state.", "The magnetic order is undecided, since the lowest states are too close to rank with confidence."]}, "run_times": {"this_property": ["r²SCAN+rVV10 single point (6 atoms, 768 k-points, spin-polarised): 41 s on 4 vCPUs (Intel Xeon).", "r²SCAN+rVV10 single point, 27 runs (spin-polarised): from 19 s (6 atoms, 2,400 k-points) to 4.2 min (24 atoms, 192 k-points) on 16 vCPUs (AMD EPYC), summing to 57 min.", "phonopy, phonon spectrum and thermal properties from given force constants (6 atoms): 2 s on 4 vCPUs (AMD EPYC).", "phonopy, phonon density of states from given force constants (6 atoms): 2 s on 4 vCPUs (AMD EPYC).", "phonopy, phonon dispersion from given force constants (6 atoms): 2 s on 4 vCPUs (AMD EPYC).", "Together these used 15 vCPU-hours."]}}